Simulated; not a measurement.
{"formula": "Hf3Fe2Ag", "space_group": "P4/mmm", "property": "magnetic ground state among collinear orders", "method": {"name": "r²SCAN", "program": "dft", "known_error": "On metals of V to Ni other than oxides and halides in our tests, it told rightly whether a magnet has a net moment or is an antiferromagnet in 82 of 96, made strong magnets' net moments 14% too large on average, and gave moments to 13 of 22 that have no magnetic order. Its competing phases and elements may have used any of our builds. Put on one zero, their energies agreed within 0.13 meV per atom in nine of ten, but about one magnetic run in fifty ended in another state."}, "notes": ["The moments are spins alone, and a site's is that within a sphere whose radius is about 0.4 of its atom's shortest bond.", "A label such as Hf1 counts that element's sites, in the structure's order.", "The values with spin–orbit coupling rest on a further run, with no atom moved and the spins started along c. All the others leave it out.", "r²SCAN puts the magnetic metals Cr, Fe and Co too low in energy beside many of their compounds, so one that has been made can seem unstable, most of all where that element is among its competing phases.", "Plain r²SCAN's moments in the antiferromagnetic metals that we tested were about right where the measured ones are large, but 1 to 2 μB too high where those are about 2 μB or less. Plain r²SCAN also gives moments, small or large, to many metals that have no magnetic order."], "caution": "Some of these results are doubtful; see the notes after them.", "values": {"magnetic_order": "antiferromagnetic", "kind_of_order_is_decided_in_this_method": true, "net_moment_μB_per_formula_unit": 0.0, "site_moments_μB": {"Hf1": [0.37, -0.37], "Hf2": [0.22, -0.22], "Fe": [1.46, -1.46]}, "with_spin_orbit": {"sizes_of_spin_moments_μB": {"Hf": {"from": 0.22, "to": 0.37}, "Fe": 1.47}}, "without_it_on_the_same_k_points": {"sizes_of_spin_moments_μB": {"Hf": {"from": 0.22, "to": 0.37}, "Fe": 1.46}}, "list_of_orders": [{"order": "the ground state's order (spins opposed in none of the Fe–Fe pairs at 3.17 Å, none at 3.26 Å and all at 6.94 Å)", "energy_meV_per_magnetic_atom": -13.0}, {"order": "parallel spins", "energy_meV_per_magnetic_atom": 0}, {"order": "spins opposed in none of the Fe–Fe pairs at 3.17 Å, all at 3.26 Å and none at 6.94 Å", "energy_meV_per_magnetic_atom": 11.7}, {"order": "spins opposed in none of the Fe–Fe pairs at 3.17 Å, all at 3.26 Å and all at 6.94 Å", "energy_meV_per_magnetic_atom": 15.9}, {"order": "spins opposed in all of the Fe–Fe pairs at 3.17 Å, none at 3.26 Å and all at 6.94 Å (1.0 μB on Fe)", "energy_meV_per_magnetic_atom": 137}]}, "structure": {"cell": {"a": 3.17, "c": 10.198}, "sites": [["Hf", "1a", 0, 0, 0], ["Hf", "2g", 0, 0, 0.3038], ["Fe", "2h", 0.5, 0.5, 0.16], ["Ag", "1d", 0.5, 0.5, 0.5]], "relaxed_in": "r²SCAN", "starting_structure": "a calculated one from the Alexandria database"}, "ground_state": {"method": "r²SCAN", "program": "dft", "energy_above_hull_meV_per_atom": 89}, "notes_on_the_results": {"notes": ["By their coarse meshes of k-points, the list's energies can be several meV off.", "Spins are parallel out to 6.34 Å, and opposed in all of the Fe–Fe pairs at 6.94 Å and in none at 7.09 Å. The spins form (001) layers 3.3 to 6.9 Å apart, two up and two down.", "This is the lowest state found from 19 collinear starts. The list's distances and energies, per Fe, are from rougher runs with fewer k-points, on the structure relaxed from parallel spins. With the full k-points, and relaxed only where that promised a gain, this state lies 12.6 meV per Fe below parallel spins. Relaxing this order promised next to no gain, so its structure is the one to which the parallel start relaxed. The list leaves out further states, from +46 up."]}}